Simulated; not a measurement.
{"formula": "CaCoN", "space_group": "P4_2/mmc", "property": "orbital make-up of the electronic states", "method": {"name": "r²SCAN, with Löwdin's projections of the states", "program": "our DFT code", "known_error": "In our tests on 61 crystals, our DFT code and VASP agreed within 0.05 eV on a centre and 1 point on a share nine times in ten, but another choice of orbitals often changes a share by 10 to 60% of itself, and typically moves a centre by 0.1 eV, or by 0.3 for an early metal's d and 0.7 for a metal's p."}, "notes": ["Our DFT code projects the states on free atoms' orbitals, made orthogonal by Löwdin's method, and our own script averages over energy, so counts and shares are approximate.", "A shell's centre is the mean energy of the middle 80% of its filled states, over all its element's atoms, and its marks are the means around their 10% and 90% points. Its count includes its share of the bonds, so a formally empty shell has one too.", "What a shell has below the lowest energy that is counted, as in the 2s bands of N, O and F, is left out, so its count can be short.", "Energies are from the valence-band top, and states are counted down to −12 eV. A shell may have gaps between its marks, so its centre is a mean and needn't be a level. Weight in a distant band can pull a mark far out, and the centre too.", "The shares of the highest filled and the lowest empty state are means over any states that are degenerate with them. Those within 0.3 eV can differ, since a flatter band nearby can outweigh that state.", "The rest of the states lies in shells that aren't named, such as most elements' outer s, or in no orbital, as between the atoms. Most metals' empty p shells aren't projected on, so their neighbours' counts and shares take in part of that weight.", "The empty d shell of Ca is projected on for the shares, and not for the counts.", "The d shell of Ca is wide enough to take in part of the neighbours' states, so its weight in the filled states can be too high.", "The remaining notes are on the crystal's structure and ground state.", "r²SCAN can choose the wrong magnetic order, or give one to a crystal that really has none."], "caution": "The crystal's structure or ground state is in some doubt; see the notes after the results.", "values": {"filled_shells": {"Co 3d": {"electrons_per_atom": 7.7, "centre_eV": -2.13, "lower_mark_eV": -5.1, "upper_mark_eV": -0.6}, "N 2p": {"electrons_per_atom": 4.6, "centre_eV": -4.16, "lower_mark_eV": -6.1, "upper_mark_eV": -1.9}}, "shares_within_0.3_eV_of_the_valence_band_top_percent": {"Co 3d": 90, "N 2p": 3, "Ca 3d": 3, "the rest": 4}, "shares_within_0.3_eV_of_the_conduction_band_bottom_percent": {"Co 3d": 40, "Ca 3d": 39, "N 2p": 5, "the rest": 16}, "shares_of_the_highest_filled_state_percent": {"Co 3d": 54, "N 2p": 16, "the rest": 30}, "shares_of_the_lowest_empty_state_percent": {"Ca 3d": 89, "the rest": 11}}, "structure": {"cell": {"a": 3.553, "c": 7.074}, "sites": [["Ca", "2e", 0, 0, 0.25], ["Co", "2b", 0.5, 0.5, 0], ["N", "2c", 0, 0.5, 0]], "relaxed_in": "r²SCAN", "starting_structure": "a calculated one, made by putting other elements into a structure from the Materials Project or the Crystallography Open Database and relaxing it with the learned potential PET-OMat"}, "ground_state": {"method": "r²SCAN", "program": "our DFT code", "energy_above_hull_meV_per_atom": 0, "magnetic_order": "antiferromagnetic"}, "notes_on_the_results": {"notes": ["The remaining notes are on the crystal's structure and ground state.", "Calculated moments can open a gap as narrow as this crystal's in one that is really a metal, as r²SCAN's do in TaSe₂, though a real gap may also be wider."]}, "run_times": {"this_property": ["Our DFT code, r²SCAN single point with density of states, 2 runs (12 atoms, 144 k-points, 968-point k-mesh for the density of states, spin-polarised): 16 to 17 s each on 16 vCPUs (AMD EPYC).", "Of these, the runs added for the analysis of the shells (methods run: r²SCAN) used 4.5 vCPU-minutes.", "Of these, the runs added for the analysis of the band edges (methods run: r²SCAN) used 4.3 vCPU-minutes.", "A calculation may also rest on runs that weren't added for it."]}}